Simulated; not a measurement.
{"formula": "CsCeAgSe3", "space_group": "P2_1/m", "property": "orbital make-up of the electronic states", "method": {"name": "r²SCAN+rVV10, with Löwdin's projections of the states", "program": "our DFT code", "known_error": "In our tests on 61 crystals, our DFT code and VASP agreed within 0.05 eV on a centre and 1 point on a share nine times in ten, but another choice of orbitals often changes a share by 10 to 60% of itself, and typically moves a centre by 0.1 eV, or by 0.3 for an early metal's d and 0.7 for a metal's p."}, "notes": ["Our DFT code projects the states on free atoms' orbitals, made orthogonal by Löwdin's method, and our own script averages over energy, so counts and shares are approximate.", "A shell's centre is the mean energy of the middle 80% of its filled states, over all its element's atoms, and its marks are the means around their 10% and 90% points. Its count includes its share of the bonds, so a formally empty shell has one too.", "Energies are from the valence-band top, and states are counted down to −12 eV, or −17 for Cs 5p, Ce 5d and Se 4p. A shell may have gaps between its marks, so its centre is a mean and needn't be a level. Weight in a distant band can pull a mark far out, and the centre too.", "The shares of the highest filled and the lowest empty state are means over any states that are degenerate with them. Those within 0.3 eV can differ, since a flatter band nearby can outweigh that state.", "The rest of the states lies in shells that aren't named, such as most elements' outer s, or in no orbital, as between the atoms. Most metals' empty p shells aren't projected on, so their neighbours' counts and shares take in part of that weight.", "The empty d shell of Cs isn't projected on, so the other atoms' shares take in part of that weight.", "The d shell of Ce is wide enough to take in part of the neighbours' states, so its weight in the filled states can be too high.", "These states are calculated without spin–orbit coupling, which would split Ce 4f, Cs 5p and Se 4p.", "The remaining notes are on the crystal's structure and ground state.", "r²SCAN leaves the 4f electron of trivalent Ce at the Fermi level, which can make an insulator a metal. A partly filled 4f shell has several states in r²SCAN, and a calculation can end in one that is up to 0.1 eV per atom above the lowest.", "r²SCAN+rVV10 puts Cu's and Ag's filled d levels too high, so such a compound's gap is typically 0.6 to 1.1 eV too narrow, and can close."], "caution": "The crystal's structure or ground state is in some doubt; see the notes after the results.", "values": {"filled_shells": {"Cs 5p": {"electrons_per_atom": 6.0, "centre_eV": -8.29, "lower_mark_eV": -8.5, "upper_mark_eV": -8.2}, "Ag 4d": {"electrons_per_atom": 9.8, "centre_eV": -3.77, "lower_mark_eV": -4.6, "upper_mark_eV": -1.8}, "Ce 5d": {"electrons_per_atom": 2.2, "centre_eV": null, "lower_mark_eV": null, "upper_mark_eV": -1.4}, "Ce 4f": {"electrons_per_atom": 1.0, "centre_eV": -1.15, "lower_mark_eV": -2.1, "upper_mark_eV": -0.6}, "Se 4p": {"electrons_per_atom": 4.6, "centre_eV": -2.05, "lower_mark_eV": -3.9, "upper_mark_eV": -0.8}}, "shares_within_0.3_eV_of_the_valence_band_top_percent": {"Se 4p": 63, "Ag 4d": 21, "Ce 4f": 11, "Ce 5d": 4, "the rest": 2}, "shares_within_0.3_eV_of_the_conduction_band_bottom_percent": {"Ce 4f": 96, "Se 4p": 2, "Ce 5d": 1, "the rest": 1}, "shares_of_the_highest_filled_state_percent": {"Se 4p": 61, "Ag 4d": 20, "Ce 4f": 14, "Ce 5d": 4, "the rest": 1}, "shares_of_the_lowest_empty_state_percent": {"Ce 4f": 99}}, "structure": {"cell": {"a": 9.27, "b": 4.3, "c": 10.144, "beta": 110.37}, "sites": [["Cs", "2e", 0.2257, 0.25, 0.2625], ["Ag", "2e", 0.0775, 0.25, 0.5967], ["Ce", "2e", 0.6866, 0.25, 0.1552], ["Se", "2e", 0.1199, 0.25, 0.8692], ["Se", "2e", 0.5273, 0.25, 0.8543], ["Se", "2e", 0.7688, 0.25, 0.447]], "relaxed_in": "r²SCAN+rVV10", "starting_structure": "a calculated one from the Alexandria database"}, "ground_state": {"method": "r²SCAN+rVV10", "program": "our DFT code", "energy_above_hull_meV_per_atom": 37, "magnetic_order": "none"}, "notes_on_the_results": {"notes": ["Part of Ce 5d lies far down, among the s bands, which pull its lower mark down to −11.4 eV, and can pull its centre too, which comes out at −3.34 eV, so neither is given as a value.", "The highest energy at which Cs 5p holds most of the states is −8.02 eV, and the next band begins 3.25 eV above that.", "The remaining notes are on the crystal's structure and ground state.", "The crystal lies 37 meV per atom above another structure of this formula, one built by analogy with a form of CsAgUSe₃, in space group Cmcm.", "Its Ce comes out tetravalent, with no moment, which is doubtful in a compound without N, O, F or Cl: in our tests Ce was trivalent in all 30 such compounds that had a gap and a measured structure, though most of their formulas ask for that. So the real crystal, if it exists, may have moments on Ce, and then a narrower gap or none, whatever the method's usual error."]}, "run_times": {"this_property": ["Our DFT code, r²SCAN+rVV10 single point with density of states (12 atoms, 84 k-points, 546-point k-mesh for the density of states): 82 s on 16 vCPUs (Intel Xeon)."]}}